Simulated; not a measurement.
{"formula": "Ti5NbGa4", "space_group": "P4/mmm", "property": "magnetic moments under pressure", "method": {"name": "r²SCAN, from cells of slightly less and more volume with the shape and atoms relaxed, at 0 K", "program": "dft", "known_error": "In our tests of r²SCAN on three strongly magnetic metals, the net moment's fall with pressure was within 12% of the measured one in two of them, but three times too small in YFe₂, and in 29 crystals whose d ln m/d ln V was 1 or more, another meta-GGA found no magnetic order in half, and typically differed by a factor of two in the rest."}, "notes": ["The remaining notes are on the crystal's structure and ground state.", "r²SCAN can give a metal moments that are too large, or that the real one lacks, and can choose the wrong order."], "caution": "Some of these results are doubtful; see the notes after them.", "structure": {"cell": {"a": 3.334, "c": 14.456}, "sites": [["Ti", "1a", 0, 0, 0], ["Ti", "2g", 0, 0, 0.193], ["Ti", "2g", 0, 0, 0.3935], ["Nb", "1d", 0.5, 0.5, 0.5], ["Ga", "2h", 0.5, 0.5, 0.0964], ["Ga", "2h", 0.5, 0.5, 0.2963]], "relaxed_in": "r²SCAN", "starting_structure": "a calculated one from the Alexandria database"}, "values": {"log_moment_slope_with_log_volume": 3.65, "hydrostatic_bulk_modulus_GPa": 122}, "ground_state": {"method": "r²SCAN", "program": "dft", "energy_above_hull_meV_per_atom": 117, "magnetic_order": "ferrimagnetic"}, "notes_on_the_results": {"notes": ["With 2% less and more volume (steps of 0.02 in ln V), and the shape and atoms relaxed, in the same magnetic order, the pressure changes by +2.55 and −2.33 GPa, which is a bulk modulus of 122 GPa. Each 1% of volume changes a by 0.33% and c by 0.33%.", "The integral of the spin density's size, which is 0.27 μB per atom, changes by −7.17% when squeezed and by +7.44% when stretched, so d ln m/d ln V is 3.65. The net moment changes by −0.046 and +0.046 μB per formula unit.", "In this method a strain lowers the structure's energy, so it is mechanically unstable, and these results are for it with its symmetry kept."]}, "run_times": {"this_property": ["r²SCAN relaxation in a fixed cell, 5 runs (10 atoms, 576 k-points, spin-polarised): from 20 s (1 step) to 47 s (3 steps) on 16 vCPUs (Intel Xeon), summing to 2.9 min."]}}